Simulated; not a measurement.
{"formula": "CaSnSiO5", "space_group": "C2/c", "property": "the electronic and static permittivities, Born charges and optical vibrations at Γ", "method": {"name": "the dielectric response, starting from the crystal as relaxed in HSE06", "program": "our DFT code", "run_in": "HSE06", "by_quantity": ["birefringence: HSE06, of the electrons alone, at long wavelengths; in size", "refractive index: HSE06, of the electrons alone, at long wavelengths"], "in_general": "Perturbation theory gives the electronic permittivity and, except in most magnets, the Born charges. Where it can't take the ground state's functional, another stands in. Harmonic vibrations give the ions' part. Against measurements, r²SCAN's electronic permittivity was typically 5% off (HSE06's 2%), at worst 31% high or 66% low, and the top frequency 3%. Across 120 crystals, r²SCAN's static permittivity was typically 4% off below 20, and 21% above. Our DFT code gives the electrons' response and force constants. A repeat uses VASP. Our own scripts take slopes where runs give only forces or Berry phases, impose symmetry and sum rules, find the modes, and apply Gonze and Lee's formulas.", "caveats": ["Our DFT code calculated the response to a field and the vibrations at Γ by perturbation theory in HSE06, for the relaxed crystal. The force constants come from a coarser k-mesh than usual, and are corrected by the change that r²SCAN shows between the two. The field's k-mesh was a little too coarse. So the response is corrected by two thirds of the change that r²SCAN shows from that mesh to a converged one, since HSE06's electronic permittivity changed by about that share in our tests.", "Those differ slightly, which adds to the error of any difference between the runs, and can by itself fail a check."]}, "values": {"electronic_permittivity": 3.09, "static_permittivity": 16.5, "refractive_index": 1.757, "birefringence": 0.045, "lowest_optical_vibration_at_Γ_in_cm⁻¹": 26, "highest_vibration_at_Γ_without_the_longitudinal_shift_in_cm⁻¹": 967, "highest_vibration_at_Γ_with_the_longitudinal_shift_in_cm⁻¹": 1015}, "structure": {"cell": {"a": 6.722, "b": 8.884, "c": 7.195, "beta": 113.7}, "sites": [["Ca", "4e", 0, 0.3358, 0.25], ["Sn", "4a", 0, 0, 0], ["Si", "4e", 0, 0.6807, 0.25], ["O", "4e", 0, 0.0861, 0.25], ["O", "8f", 0.1068, 0.2136, 0.627], ["O", "8f", 0.1762, 0.4344, 0.9096]], "relaxed_in": "HSE06", "starting_structure": "a measured one from the Crystallography Open Database"}, "notes_on_the_results": {"notes": ["Our DFT code calculated the response to a field and the vibrations at Γ by perturbation theory in HSE06, for the relaxed crystal. The force constants come from a coarser k-mesh than usual, and are corrected by the change that r²SCAN shows between the two. The field's k-mesh was a little too coarse. So the response is corrected by two thirds of the change that r²SCAN shows from that mesh to a converged one, since HSE06's electronic permittivity changed by about that share in our tests. Uncorrected, its mean is 3.08.", "Electronic permittivity ε∞, with the ions held: 3.17 along b, and from 3.01 to 3.08 in the plane of a and c, with a mean of 3.09. Well below the gap and above the vibrations, the mean gives a refractive index of 1.757, and the birefringence is 0.045.", "Born charges in e, as means over directions: Ca +2.46 (principal values +2.14, +2.44 and +2.79), Sn +4.15, Si +3.24 (principal values +2.99, +3.17 and +3.56), O1 −1.96 (principal values −2.60, −1.97 and −1.32), O2 −1.96 (principal values −2.70, −1.67 and −1.50), O3 −1.98 (principal values −2.89, −1.67 and −1.40).", "Static permittivity, with the ions free and the cell held: 8.48 along b, and from 10.4 to 30.7 in the plane of a and c, with a mean of 16.5. Of the 13.4 that the ions add to the mean, 7.59 comes from the vibration at 53 cm⁻¹ (kinetic energy 80% Ca and 14% Sn). The polar vibrations' mean frequency, weighted by what each adds and taken over inverse squares, is 70 cm⁻¹.", "Optical vibrations at Γ, without the longitudinal shift, run from 26 to 967 cm⁻¹, and number 45. The lowest one's kinetic energy is 81% Ca and 18% O, and the highest one's 68% O and 31% Si. With the field that a long polar wave brings, the highest frequency in any direction is 1015 cm⁻¹, and that vibration's kinetic energy is 57% O and 41% Si."]}, "run_times": {"this_calculation": ["Our DFT code, HSE06 DFPT Γ-point phonons with their ground state (16 atoms, 3×3×3 k-mesh): 3.6 min on 16 vCPUs (AMD EPYC).", "Our DFT code, r²SCAN DFPT Γ-point phonons with their ground state, 2 runs (16 atoms): 11 s (3×3×3 k-mesh) and 15 s (48 k-points) on 16 vCPUs (AMD EPYC).", "Our DFT code, HSE06 single point (16 atoms, 16 k-points): 26 s on 16 vCPUs (AMD EPYC).", "Our DFT code, HSE06 DFPT permittivity and Born charges with their ground state (16 atoms, 16 k-points): 5.8 min on 16 vCPUs (Intel Xeon).", "Our DFT code, r²SCAN DFPT permittivity and Born charges with their ground state (16 atoms, 16 k-points): 19 s on 16 vCPUs (AMD EPYC).", "Our DFT code, r²SCAN DFPT permittivity and Born charges with their ground state (16 atoms, 48 k-points, further k-points of its own for the field's response): 20 s on 16 vCPUs (Intel Xeon).", "Together these used 2.9 vCPU-hours."]}}